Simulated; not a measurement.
{"material": "amorphous Si₇₀Y₃₀ oxide", "family": "silicate glasses and oxynitrides", "design": {"base": "Si", "second": "Y", "second_percent": 30, "third": null, "third_percent": 0, "fourth": null, "fourth_percent": 0, "nitrogen": 0}, "nominal_atomic_percent": {"O": 64.91, "Si": 24.56, "Y": 10.53}, "method": "One cell of this glass, which learned potentials quenched from the melt and DFT then relaxed. One cell's values scatter about the glass's. Springs kept the hot anions from pairing. So fast a quench leaves more disorder than a real glass has, and the composition may really crystallise or unmix. VASP then calculated the cells in r²SCAN+rVV10 at one k-point, without spin. A cell counts as relaxed if no force is over 0.15 eV/Å. A learned potential proposes how the ions follow a strain or a field, and directions in which it slides are pinned. That can leave one cell's modulus a fifth too high. The moduli are Voigt's averages, an upper bound. Neighbours are counted within 1.32 times the cation's usual distance to its three nearest anions, and their means are over the cations. The mean bond length averages each kind of bond's median. The formation energy is from the elements' crystals and molecules, whose runs had their own cutoff and k-meshes, with no correction. The electrons' responses are plain r²SCAN's. The spectrum is of independent electrons on a finer mesh, with the empty bands raised by HSE06's shift. Tauc's line is fitted where α is 30,000 to 200,000 per cm, and no gap is given where it ends well below the cells' lowest transitions. The index is at 633 nm, from ε∞ in a finite field, with that spectrum's dispersion.", "check_against_measurements": {"summary": "Against measurements on dense films and bulk glasses of oxides and oxynitrides, this method's mean error, and its root-mean-square error in a change, were: density 1% low and 5% (45 cases); Young's modulus 18% low and 21% (29 cases); index 1% high and 3% (34 cases); dielectric constant κ 3% low and 37% (76 cases); Tauc gap 13% low and 23% (31 cases, and 1 with no value). Over amorphous materials of all sorts, they were 1% high and 2% for 50 bond lengths, and 1% high and 13% for 53 coordination numbers. No formation energy or thermal conductivity was compared.", "properties": {"density": {"bar": "met", "least_change_taken_as_resolved": "12%"}, "Young's modulus": {"bar": "missed, with an error in a change of 21% (23% among films), against a bar of 11% and 64% for predicting no change", "least_change_taken_as_resolved": "26%"}, "refractive index": {"bar": "missed, with an error in a change of 4.1% among films, against a bar of 3.5% and 19% for predicting no change", "least_change_taken_as_resolved": "7%"}, "dielectric constant κ": {"bar": "missed, with an error in a change of 37% (45% among films), against a bar of 15% and 90% for predicting no change", "least_change_taken_as_resolved": "57%"}, "Tauc gap": {"bar": "missed, with an error in a change of 23%, against a bar of 9% and 39% for predicting no change", "least_change_taken_as_resolved": "26%"}, "mean bond length": {"bar": "missed, with an error in a change of 2.7% among films, against a bar of 2% and 22% for predicting no change", "least_change_taken_as_resolved": "4%"}, "mean coordination number": {"bar": "missed, with an error in a change of 13% (15% among films), against a bar of 10% and 69% for predicting no change", "least_change_taken_as_resolved": "17%"}}}, "atoms_in_the_cell": {"O": 63, "Si": 24, "Y": 10}, "density_g_per_cm3": 3.091, "youngs_modulus_gpa": 64.927, "mean_coordination": 4.618, "mean_bond_length_angstrom": 1.882, "formation_energy_ev_per_atom": -3.221, "static_dielectric_constant": 7.429, "refractive_index": 1.611, "tauc_gap_ev": 6.681, "bulk_modulus_gpa": 36.787, "shear_modulus_gpa": 26.922, "electronic_dielectric_constant": 2.556, "hse06_gap_between_levels_at_gamma_ev": 5.986, "failures": [], "structure_from_the_learned_potential": {"cubic_cell_side_angstrom": 11.222, "positions_angstrom": {"O": [[1.092, 6.643, 3.138], [5.523, 1.721, 7.039], [4.264, 3.405, 1.315], [4.823, 10.902, 9.032], [0.05, 9.025, 3.735], [7.19, 6.556, 7.478], [9.686, 6.936, 3.719], [2.227, 4.131, 2.915], [7.666, 0.084, 7.135], [9.461, 1.989, 7.25], [10.57, 2.62, 2.682], [7.141, 6.518, 3.822], [6.606, 9.117, 4.197], [3.965, 3.601, 8.831], [5.173, 10.483, 6.406], [0.624, 0.771, 10.115], [11.185, 3.96, 6.557], [3.37, 1.589, 10.797], [1.9, 3.584, 0.073], [8.716, 5.421, 5.583], [7.871, 5.88, 10.846], [0.461, 10.161, 8.146], [8.9, 3.082, 0.69], [3.595, 1.997, 4.324], [3.999, 8.939, 1.156], [1.133, 2.589, 4.656], [2.045, 2.46, 7.196], [7.624, 1.736, 9.227], [4.598, 0.355, 2.003], [2.571, 4.549, 5.709], [6.36, 4.806, 1.528], [10.77, 3.253, 9.107], [5.392, 5.231, 10.284], [6.203, 2.418, 2.641], [3.414, 6.292, 1.632], [2.614, 9.924, 3.773], [7.184, 0.101, 1.798], [10.652, 7.917, 1.489], [3.037, 9.583, 7.397], [1.417, 7.61, 11.139], [5.374, 8.448, 8.042], [6.469, 0.605, 4.753], [1.438, 7.727, 8.415], [4.604, 5.931, 7.816], [6.543, 4.203, 6.533], [10.787, 9.56, 10.604], [0.632, 0.349, 3.368], [5.835, 7.199, 0.773], [6.198, 1.567, 0.113], [2.28, 1.777, 2.034], [8.737, 4.494, 3.104], [0.275, 5.757, 9.942], [9.467, 0.052, 9.195], [4.891, 4.449, 3.805], [5.333, 7.187, 5.674], [1.251, 9.804, 1.478], [2.332, 9.729, 9.896], [9.71, 0.257, 1.84], [10.543, 4.89, 1.249], [4.759, 7.491, 3.267], [2.862, 5.907, 9.779], [8.9, 4.529, 7.943], [9.482, 0.796, 4.373]], "Si": [[8.559, 0.994, 8.152], [11.026, 10.779, 9.509], [6.412, 5.784, 0.229], [1.163, 10.079, 3.164], [10.116, 3.425, 7.643], [8.573, 5.805, 4.028], [1.835, 9.319, 8.445], [9.659, 3.752, 1.986], [2.283, 2.598, 3.497], [6.299, 0.487, 6.343], [5.654, 7.054, 7.278], [10.402, 1.049, 3.092], [1.421, 3.393, 6.046], [1.474, 6.761, 9.694], [2.971, 2.616, 0.8], [0.4, 8.766, 0.508], [4.477, 7.514, 1.599], [5.953, 1.14, 1.65], [5.424, 3.831, 2.395], [4.205, 5.158, 9.205], [7.771, 5.139, 6.866], [4.593, 9.869, 7.83], [11.001, 7.559, 3.063], [6.061, 7.633, 4.253]], "Y": [[5.326, 1.797, 9.348], [8.069, 10.673, 3.627], [4.331, 11.104, 4.13], [3.101, 5.868, 3.909], [4.612, 3.454, 5.967], [1.655, 2.511, 9.329], [3.165, 10.655, 0.366], [9.602, 4.78, 10.391], [8.453, 1.035, 0.147], [1.431, 5.443, 1.134]]}}, "structure_relaxed_by_dft": {"cubic_cell_side_angstrom": 11.136, "positions_angstrom": {"O": [[1.11, 6.715, 3.066], [5.422, 1.686, 6.973], [4.213, 3.507, 1.315], [4.52, 10.808, 9.005], [11.111, 8.999, 3.695], [7.146, 6.553, 7.445], [9.639, 6.806, 3.772], [2.222, 4.277, 2.982], [7.53, 0.01, 7.032], [9.214, 1.998, 7.039], [10.65, 2.58, 2.576], [7.073, 6.307, 3.823], [7.041, 8.872, 4.449], [3.958, 3.635, 8.813], [5.001, 10.396, 6.349], [0.832, 0.641, 9.872], [11.072, 3.956, 6.659], [3.354, 1.618, 10.728], [1.863, 3.557, 0.131], [8.65, 5.268, 5.604], [7.934, 5.862, 10.794], [0.379, 9.901, 7.998], [8.888, 3.049, 0.684], [3.524, 2.135, 4.388], [4.089, 8.973, 1.01], [1.063, 2.696, 4.67], [2.139, 2.581, 7.148], [7.51, 1.654, 9.125], [4.486, 0.404, 1.936], [2.478, 4.699, 5.711], [6.378, 4.784, 1.549], [10.484, 2.938, 9.081], [5.453, 5.258, 10.232], [6.088, 2.424, 2.67], [3.495, 6.41, 1.716], [2.609, 9.698, 3.717], [7.112, 0.111, 1.809], [10.401, 7.904, 1.497], [2.933, 9.352, 7.263], [1.02, 7.328, 10.923], [5.334, 8.432, 8.022], [6.309, 0.513, 4.653], [1.335, 7.425, 8.179], [4.543, 5.94, 7.791], [6.429, 4.18, 6.616], [10.614, 9.526, 10.496], [0.729, 0.315, 3.275], [5.945, 7.214, 0.816], [6.147, 1.603, 0.121], [2.279, 1.882, 2.121], [8.768, 4.371, 3.118], [0.454, 5.262, 9.536], [9.446, 0.094, 9.009], [4.834, 4.526, 3.819], [5.278, 7.138, 5.635], [1.258, 9.596, 1.39], [2.214, 9.282, 9.763], [9.693, 0.249, 1.76], [10.553, 4.884, 1.223], [4.914, 7.718, 3.254], [2.921, 5.952, 9.845], [8.784, 4.485, 7.987], [9.489, 0.82, 4.296]], "Si": [[8.437, 0.954, 8.012], [10.961, 10.655, 9.339], [6.478, 5.783, 0.273], [1.176, 9.925, 3.07], [9.931, 3.334, 7.613], [8.534, 5.665, 4.048], [1.719, 9.015, 8.275], [9.693, 3.717, 1.957], [2.236, 2.747, 3.534], [6.161, 0.439, 6.251], [5.61, 7.041, 7.243], [10.415, 1.024, 3.008], [1.387, 3.5, 6.052], [1.419, 6.518, 9.505], [2.97, 2.614, 0.835], [0.266, 8.645, 0.455], [4.585, 7.609, 1.606], [5.881, 1.154, 1.653], [5.376, 3.876, 2.425], [4.226, 5.183, 9.209], [7.685, 5.098, 6.89], [4.434, 9.769, 7.763], [10.856, 7.521, 3.04], [6.176, 7.566, 4.291]], "Y": [[5.253, 1.809, 9.279], [8.053, 10.593, 3.631], [4.105, 0.038, 4.045], [3.14, 6.044, 3.966], [4.473, 3.512, 6.072], [1.566, 2.634, 9.273], [3.167, 10.53, 0.026], [9.583, 4.683, 10.314], [8.387, 1.008, 0.13], [1.565, 5.445, 1.183]]}}, "run_times": ["melt and quench on the learned potential PET-MAD-S 1.6 (with VASP's single points, to correct its pressure), 6 runs (97 to 102 atoms): 4,743 to 5,230 s each on 4 vCPUs (Intel Xeon).", "r²SCAN+rVV10 relaxation in VASP, 6 runs (97 to 102 atoms): 243 to 2,126 s each on 16 vCPUs (AMD EPYC, Intel Xeon).", "r²SCAN response to a field in VASP, 4 runs (97 atoms): 1,124 to 2,224 s each on 16 vCPUs (AMD EPYC).", "r²SCAN+rVV10 force constants in VASP, 4 runs (97 atoms): 371 to 760 s each on 16 vCPUs (AMD EPYC, Intel Xeon).", "r²SCAN+rVV10 elastic constants in VASP, 5 runs (97 to 102 atoms): 718 to 1,351 s each on 16 vCPUs (AMD EPYC).", "HSE06 levels in VASP, 4 runs (97 atoms): 129 to 435 s each on 16 vCPUs (AMD EPYC, Intel Xeon).", "r²SCAN optical spectrum in VASP, 4 runs (97 atoms): 457 to 766 s each on 16 vCPUs (AMD EPYC, Intel Xeon).", "r²SCAN response to a field in VASP (again, by damped steps, as the Born charges had missed their sum rule) (97 atoms): 3,181 s on 16 vCPUs (AMD EPYC).", "r²SCAN+rVV10 elastic constants in VASP, with no result: 1,025 s on 16 vCPUs (Intel Xeon)."]}